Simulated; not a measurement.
{"film": "amorphous In–Ga–Zn oxide (In:Ga:Zn = 4:1:1)", "defect": "one added H", "series": "Added H atoms in amorphous In–Ga–Zn oxide (In:Ga:Zn = 4:1:1), from site to site", "method": "Plane-wave PAW DFT in our DFT code, at the one k-point (¼, ¼, ¼) and at the film's own fixed lattice. r²SCAN found the structures, with the middle of a smooth cutoff at 330 eV in the searches and then at 540 eV. HSE06, DD-PBE0 and HISS are single points at those structures, at 510 eV. DD-PBE0 has 1/ε∞ = 0.257 of exact exchange, by the film's calculated ε∞, and HISS is a double range-separated hybrid. An even number of electrons was relaxed without spin, and then tested for a lower magnetic state in r²SCAN, but in the hybrids only at saddles with a narrow gap. \"HSE06, relaxed\" is no single point, but has each structure converged again in HSE06. At each charge DFT relaxed starting structures about the site, and for a full shell that stayed there a learned potential proposed more. The lowest form at the site was taken, which needn't be the lowest in the cell. Where hops were searched, it then settled, step by step, into any lower minimum that it reaches with its electrons kept, either over less than 0.2 eV or, if that minimum is no hop away, by a way no higher than its lowest hop. Values are for the settled form unless they say otherwise. H was searched throughout one sphere, of radius 3.5 Å about an O, so its forms lie at different places. At +1 it's a hydroxyl. At −1 it was searched as H⁻ on metal, and separately as a hydroxyl beside two electrons that metals trap within 4.2 Å of the H, and a level takes the lower of those in each method unless it says otherwise. That second search mostly began by drawing two metals together as the O between them made way. It had no learned potential, hops or settling, so how fast its form arises is unknown, and charge 0 wasn't started from it. A formation energy has the Fermi level at the conduction edge, counts O from ½O₂ and H from ½H₂ at rest, and has Kumagai and Oba's correction for a charge's images. A level (q/q′) is the Fermi level at which those charges tie. Levels are counted from the same method's conduction edge in the perfect cell, with its atoms at rest, so a negative one is in the gap and a positive one in the band. That edge is at Γ, from a 2×2×2 mesh. Electrons that spread over more than a quarter of the atoms are the band's, and give no value. Atoms' shares and charges, lengths and harmonic wavenumbers are r²SCAN's. A free energy adds the ideal gas and three modes for each atom that comes or goes, and no other change in the film's vibrations or edges. To see whether the glass itself had relaxed, each full shell's form was undone, with any missing O put back in the best of up to 25 holes. A form one hop away wasn't, and may include such a gain. It's the end of one of the lowest few hops, and others may end lower. In, Ga and Zn count as bonded to O within 2.65, 2.35 and 2.5 Å, and to H within 2.45, 2.2 and 2.25. A bond to O is broken or made if it passes that by 0.15 Å on both sides. Coordinates are in Å from the O, the vacant site, the H or the middle of two H.", "film's_making": "The film is modelled by 7 cubic, periodic and stoichiometric cells of 174 atoms, with no surface and no hydrogen of their own. A learned potential cooled each from a melt, at 10 K/ps from 1,900 to 700 K, at no pressure. 1 more of this film's cells was dropped for beginning to crystallise. r²SCAN relaxed the cells to zero pressure, though a cube keeps a shear stress of about 1 GPa, and aged them: it put a vacancy (neutral, and +2) or a proton at each O, or a hydride beside each metal atom, relaxed, undid that and relaxed again, and kept any form that was over 0.04 eV lower with no O–O or metal–metal bond. A wider search can still find lower ones. A sputtered or ALD film isn't made so, and its structure may differ.", "known_errors": "At 34 sites r²SCAN's search was repeated with twice the effort and another seed. Of their 60 forms, 49 kept their energy within 0.05 eV. Seven came out lower, by up to 0.4 eV (about 30% of r²SCAN's gap), and four higher, by up to 0.75. Forms in five compositions were relaxed again in cells eight times as large, in r²SCAN at the lower cutoff and with no new search. Some bare vacancies then gave their electrons to the band, and fell by 0.4 to 1.5 eV (30% of r²SCAN's gap or more), so the small cell can hold forms that a film wouldn't. They were all three neutral ones whose filled level lay within 0.3 eV of the conduction edge, three of 13 from there to 0.7, and seven of nine at +1 within 0.6, but none of 13 deeper forms. With electrons kept at the defect, 39 levels moved by 0.05 eV (root mean square; 4% of that gap), and 81 formation energies by 0.06, but 20 others, in which more than five atoms move over 0.5 Å, by 0.18 (15%). At the same structures, 16 r²SCAN levels differed in VASP by 0.04 eV, and 40 formation energies by 0.07 (root mean squares; 3 and 5% of the gap). From each method's conduction edge, 29 levels lay on average 0.57 eV higher in r²SCAN than in the RPA with G₀W₀'s edge, and 0.40 higher in HSE06 (19 and 14% of G₀W₀'s gap). DD-PBE0's and HISS's differed from the RPA's by 2 and 5% of it (root mean squares), though their gaps are 17% wider. Those tests were made before the hydroxyl was searched at −1. With about twice the starts its energy stayed within 0.05 eV at 17 of 24 sites, fell at six, by up to 0.3 eV (about 25% of r²SCAN's gap), and rose at one, by 0.4. A site then also starts from the whole cell's other minima, which lowered about one in eight, by a median of 0.3 eV and up to 1.2. Others may be missed by as much. In cells eight times as large, 20 forms with two electrons trapped beside one H were relaxed again too. Five of the nine whose filled level lay over r²SCAN's conduction edge or within 0.3 eV of it gave them to the band, but none of 11 deeper ones. With their electrons kept, their levels moved by 0.05 eV (root mean square; 3% of r²SCAN's gap). With the hydroxyl, 13 r²SCAN levels differed in VASP by 0.02 eV (2% of the gap), and 11 lay on average 0.57 eV over the RPA's, HSE06's 0.36 over, DD-PBE0's 0.04 under and HISS's 0.06 over (19, 12, 1 and 2% of G₀W₀'s gap). The correction for images puts its whole charge at the H, which by a model of two point charges lowers its level by about 0.02 eV.", "lab_check": "We found no measured thermodynamic level or formation energy of this defect in an amorphous film, so those and their trends with composition are unchecked. r²SCAN and HSE06 make H a shallow donor in crystalline ZnO, In₂O₃ and β-Ga₂O₃, as H or muonium is observed to be, while DD-PBE0 and HISS put its (+1/−1) level 0.3 eV under β-Ga₂O₃'s conduction edge. In dense amorphous InGaZnO₄ each method makes the lowest H⁺ stabler than the lowest H⁻ up to the conduction edge, in all eight cells, and in HSE06 no neutral atom was stable at any of 58 sites, as measured carriers and muons imply. A hydroxyl beside two trapped electrons, which was searched after that check, is stabler than the cell's lowest H⁺ at the edge in one of them in DD-PBE0 and HISS, and in none in r²SCAN or HSE06. With no bar set, H⁻'s filled level there (at the 50 or so sites where it stood out from the valence band) was on average 27% shallower in HSE06 than a measured state that grows with H but may be OH's, and 3 to 6% deeper in HISS and DD-PBE0. Five of hydrogen's harmonic wavenumbers in crystalline ZnO and In₂O₃ were 5.3% from measured ones in r²SCAN (root mean square, with the stretches' anharmonicity taken out), which just misses our bar of 5%. HSE06's gap of amorphous InGaZnO₄ is 21% under measured ones, and DD-PBE0's and HISS's are 8 to 9% over.", "cell": {"atoms": "In48 Ga12 Zn12 O102", "side_Å": 13.24, "film's_density_g/cm³": 6.37}, "site": "cell 7, site 169, an O that was chosen at random, apart from its cell's others", "cell's_gap_eV": {"r²SCAN": 1.05, "HSE06": 2.12, "DD-PBE0": 2.87, "HISS": 3.0, "HSE06, relaxed": 2.22}, "calculated_static_permittivity_in_the_correction": 14.0, "charges": [{"charge": "+1", "starting_structures": "58, of which 10 went to another place or bonding", "hydrogen_is": "a hydroxyl", "hydrogen": [{"nearest_O_Å": 0.987, "next_O_Å": 1.89, "between_those_O_Å": 2.8, "nearest_O's_metals": "Zn at 2.12 Å (5 O), In at 2.18 Å (5 O), In at 2.34 Å (6 O)", "Bader_charge_e": 0.6}], "from_the_chosen_site_Å": 3.25, "film's_change": {"furthest_move": "O by 0.35 Å"}, "atoms_within_3.5_Å_xyz": "H 0.00 0.00 0.00; O -0.57 0.62 -0.52; O 0.89 -0.55 1.57; In -2.54 -0.14 0.05; Zn 0.43 0.83 -2.37; In -0.28 2.28 1.11; O 0.42 -2.51 -0.79; O -1.77 -1.70 1.27; In 0.25 -2.48 1.32; O 1.84 2.14 0.54; In 2.75 0.40 1.19; O -2.35 1.49 1.55; O 1.56 -0.75 -2.85; Zn 2.25 -2.04 -1.47", "H's_wavenumbers_cm⁻¹": [3334, 1086, 844], "formation_energy_eV": {"r²SCAN": -1.15, "HSE06": -0.97, "DD-PBE0": -0.64, "HISS": -0.56, "HSE06, relaxed": -0.9}, "of_which_the_images'_correction_in_r²SCAN_eV": 0.1, "to_add_for_a_free_energy_eV": {"for its H, against 0.05 bar of H₂": {"100 °C": 0.44, "250 °C": 0.57}}}, {"charge": "0", "searched_without": "any start from the hydroxyl beside trapped electrons, which with one electron may be a form too, and the lowest", "starting_structures": "2, of which 1 trapped their charge elsewhere in the film and 1 gave electrons to the conduction band", "no_form": "r²SCAN found none here, and the hybrids weren't tried."}, {"charge": "−1", "searched_as": "H⁻ on metal", "starting_structures": "45, of which 2 went to another place or bonding and 18 gave electrons to the conduction band", "hydrogen_is": "H on metal", "hydrogen": [{"nearest_O_Å": 2.385, "its_metals": "In at 1.77 Å (4 O), Zn at 1.96 Å (4 O)", "Bader_charge_e": -0.4}], "from_the_chosen_site_Å": 3.3, "film's_change": {"furthest_move": "O by 1.23 Å", "move_over_0.5_Å": "2 O", "bonds_broken": "2 In–O", "bonds_made": "2 In–O and 1 Zn–O"}, "atoms_within_3.5_Å_xyz": "H 0.00 0.00 0.00; In -0.23 -0.44 -1.70; Zn 1.43 1.04 0.85; O 2.31 -0.60 0.08; O 0.73 -0.12 2.36; O -2.16 -0.91 -0.95; O -0.01 2.49 0.77; In 1.23 -2.06 1.09; O 0.27 1.69 -2.20; Ga -0.63 2.75 -0.92; O -2.49 0.17 1.95; Ga -0.96 0.09 3.04; O -0.80 -2.74 1.59; In -2.63 -1.76 0.99; O 1.10 -1.56 -2.86; O 0.90 -3.32 -0.60", "H's_wavenumbers_cm⁻¹": [1645, 816, 539], "highest_filled_Kohn–Sham_level_with_over_8%_on_H,_where_near_or_over_the_valence_edge_eV": {"r²SCAN": -0.91, "HSE06": -1.77, "DD-PBE0": -2.51, "HISS": -2.56, "HSE06, relaxed": -1.85}, "formation_energy_eV": {"r²SCAN": 1.77, "HSE06": 1.71, "DD-PBE0": 1.38, "HISS": 1.44, "HSE06, relaxed": 1.67}, "of_which_the_images'_correction_in_r²SCAN_eV": 0.07, "a_lower_form_one_hop_away": {"hop": "H moves among the metals", "barrier_in_r²SCAN_eV": 0.43, "formation_energy_eV": {"r²SCAN": 1.29, "HSE06": 1.15, "DD-PBE0": 0.81, "HISS": 0.75, "HSE06, relaxed": 1.14}}, "to_add_for_a_free_energy_eV": {"for its H, against 0.05 bar of H₂": {"100 °C": 0.3}}}, {"charge": "−1", "searched_as": "a hydroxyl beside two trapped electrons", "starting_structures": "99, of which 67 gave electrons to the conduction band, 22 went to another place or bonding and 1 trapped their charge elsewhere in the film", "hydrogen_is": "a hydroxyl", "hydrogen": [{"nearest_O_Å": 0.97, "next_O_Å": 2.46, "between_those_O_Å": 3.34, "nearest_O's_metals": "Ga at 1.91 Å (4 O), In at 2.28 Å (5 O), In at 2.61 Å (6 O)", "Bader_charge_e": 0.56}], "trapped_electrons": {"in_a_bond_whose_level_is_mixed_with_r²SCAN's_highest_valence_state,_or_lies_under_it": "In with 3 O (and gains 0.46 e), In with 3 O (and gains 0.77 e)", "closest_of_those_metals": "In–In at 2.85 Å, against 3.49 in the perfect film"}, "from_the_chosen_site_Å": 2.62, "film's_change": {"furthest_move": "O by 2.79 Å", "move_over_0.5_Å": "5 O, 1 Zn and 2 In", "bonds_broken": "9 In–O and 1 Zn–O", "bonds_made": "6 In–O, 2 Ga–O and 1 Zn–O"}, "atoms_within_3.5_Å_xyz": "H 0.00 0.00 0.00; O -0.55 -0.79 -0.11; Ga 0.59 -2.15 -0.84; O 1.39 1.80 -0.93; In -1.68 -0.90 1.86; In 1.85 1.58 1.15; O -1.25 1.06 2.28; O 2.00 -1.24 -1.54; In -2.48 0.48 -1.32; O -0.72 1.07 -2.58; O -2.01 2.28 -0.33; In 1.27 0.35 -2.77; O 0.13 -1.55 2.79; In -0.38 2.89 -1.46; O -3.23 0.00 0.65", "H's_wavenumbers_cm⁻¹": [3668, 904, 562], "trapped_electrons'_Kohn–Sham_level_eV": {"HISS": -2.85}, "formation_energy_eV": {"r²SCAN": 1.08, "HSE06": 0.9, "DD-PBE0": 0.57, "HISS": 0.69, "HSE06, relaxed": 0.86}, "of_which_the_images'_correction_in_r²SCAN_eV": 0.02, "relaxed_at_+1,_in_r²SCAN_at_the_lower_cutoff": {"over_the_form_given_at_+1_eV": 4.73, "film's_furthest_atom_from_its_first_place_Å": 2.77}}], "level_(+1/−1)_from_the_conduction_edge_eV": {"r²SCAN": 1.12, "HSE06": 0.93, "DD-PBE0": 0.61, "HISS": 0.63, "HSE06, relaxed": 0.88}, "that_level_with_each_form_at_−1_eV": {"searched as H⁻ on metal": {"r²SCAN": 1.46, "HSE06": 1.34, "DD-PBE0": 1.01, "HISS": 1.0, "HSE06, relaxed": 1.29}, "searched as a hydroxyl beside two trapped electrons": {"r²SCAN": 1.12, "HSE06": 0.93, "DD-PBE0": 0.61, "HISS": 0.63, "HSE06, relaxed": 0.88}}, "that_level_with_the_lower_forms_one_hop_away_eV": {"r²SCAN": 1.12, "HSE06": 0.93, "DD-PBE0": 0.61, "HISS": 0.63, "HSE06, relaxed": 0.88}, "stable_charge_at_the_conduction_edge,_before_any_hop": {"r²SCAN": "+1", "HSE06": "+1", "DD-PBE0": "+1", "HISS": "+1", "HSE06, relaxed": "+1"}, "those_methods_agree_on_it": true, "notes": ["In the second form at −1, the film doesn't go back once the defect is undone, but in r²SCAN stays 4.01 eV over where it began."], "note_on_the_runs": "A run of rough relaxations has up to four, with the time of all and the steps of the longest.", "run_times": ["rough r²SCAN relaxations of a search, in our DFT code, 31 runs (174 to 175 atoms): 68 to 560 s each on 8 vCPUs (AMD EPYC).", "relaxations with a learned potential, and not DFT, 2 runs (175 atoms): 8 s each on one shared H100.", "r²SCAN relaxation and single point, in our DFT code, 4 runs (174 to 175 atoms): 215 to 2,823 s each on 8 vCPUs (AMD EPYC, Intel Xeon).", "single points in HSE06, DD-PBE0, HISS, with the search for lower states, in our DFT code, 3 runs (174 to 175 atoms): 43 to 46 s each on one H200.", "HSE06 relaxation and single point, in our DFT code, 3 runs (174 to 175 atoms): 24 to 33 s each on one H200.", "r²SCAN force constants by finite differences, in our DFT code, 3 runs (175 atoms): 273 to 924 s each on 8 vCPUs (AMD EPYC, Intel Xeon).", "the molecule H₂ in each method, in our DFT code (2 atoms): 136 s on one H200.", "rough r²SCAN relaxations of a search, in our DFT code, 27 runs (174 to 175 atoms): 143 to 3,062 s each on 4 vCPUs (AMD EPYC, Intel Xeon).", "single points in HSE06, DD-PBE0, HISS, with the search for lower states, in our DFT code (175 atoms): 42 s on one H100.", "HSE06 relaxation and single point, in our DFT code (175 atoms): 26 s on one H100.", "rough r²SCAN relaxations of a search, in our DFT code (174 atoms): 11 s on one H200.", "r²SCAN relaxation and single point, in our DFT code (174 atoms): 15 s on one H200.", "single points in r²SCAN, HSE06, DD-PBE0, HISS, with the search for lower states, in our DFT code (174 atoms): 137 s on one H200.", "single points in HSE06, with the search for lower states, in our DFT code (174 atoms): 41 s on one H200."]}